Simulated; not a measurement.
{"formula": "Zn2TeS", "space_group": "Cm", "property": "spin–orbit splittings at the band edges", "method": {"name": "r²SCAN with spin–orbit coupling", "program": "dft", "known_error": "In our tests on 11 semiconductors with no atom heavier than tellurium, r²SCAN's split-off energies were typically 5% under the measured ones (in Carrier and Wei, arXiv:cond-mat/0403409), while its gaps are usually too narrow, and its spin splittings have had only one test against measurement (Sakano et al., arXiv:1205.3005)."}, "notes": ["The bands, and so the gap, were made self-consistent with spin–orbit coupling, with no atom moved.", "The remaining notes are on the crystal's structure and ground state.", "The gap in r²SCAN is typically 20 to 30% too narrow, by our tests."], "caution": "Some of these results are doubtful; see the notes after them.", "values": {"r²SCAN_gap_without_the_coupling_eV": 1.62, "r²SCAN_gap_with_the_coupling_eV": 1.52, "valence_top_at": "Γ", "conduction_bottom_at": "Γ", "valence_spin_splitting_meV": 2, "valence_spin_splitting_coefficient_α_eV_Å": 0.19, "conduction_spin_splitting_meV": 1, "conduction_spin_splitting_coefficient_α_eV_Å": 0.1}, "measured": ["Measured on ZnS0.5Te0.5 (alloy): band gap 2.36 eV."], "structure": {"cell": {"a": 13.464, "b": 4.078, "c": 7.038, "beta": 100.4}, "sites": [["Zn", "2a", 0, 0, 0], ["Zn", "2a", 0.228, 0, 0.7482], ["Zn", "2a", 0.472, 0, 0.4432], ["Zn", "2a", 0.7438, 0, 0.2032], ["Te", "2a", 0.4256, 0, 0.7915], ["Te", "2a", 0.6694, 0, 0.5257], ["S", "2a", 0.1784, 0, 0.0485], ["S", "2a", 0.9211, 0, 0.2751]], "relaxed_in": "r²SCAN", "starting_structure": "a calculated one from the Alexandria database"}, "ground_state": {"method": "r²SCAN", "program": "dft", "energy_above_hull_meV_per_atom": 50, "magnetic_order": "none"}, "notes_on_the_results": {"notes": ["Without the coupling, the valence edge at Γ has three levels within 462 meV. With it, the second pair of levels there lies 372 meV lower than the first, and the third 724 meV lower. The closest fit to one threefold level has a split-off energy of 437 meV. That doesn't count as a value, since levels so far apart may be unrelated, and fit by chance.", "Without the coupling, the conduction edge isn't a threefold level that lies clear of the other bands, so it gets no split-off energy.", "Spins at the valence edge: the band's two branches lie 1.6 meV apart. The edge lies 0.004 Å⁻¹ from Γ, where time reversal makes them meet, and under 1 meV higher than the band there. Near Γ they part by 2αk, with a linear coefficient α of 0.19 eV Å along [0 1 0] and next to nothing across it. The spins keep mostly to one axis, roughly along [1 0 −2]. Their component along it makes up 95% of their squared length, with each direction of k weighted by its splitting squared. By the same measure, Rashba's pattern makes up 32%.", "Spins at the conduction edge: the band's two branches lie within 1 meV of each other. Near Γ they part by 2αk, with a linear coefficient α of 0.10 eV Å roughly across [1 0 2] and next to nothing along it. The spins circle round the point at right angles to k, in Rashba's pattern. Their component along any one axis makes up at most 53% of their squared length, with each direction of k weighted by its splitting squared. By the same measure, Rashba's pattern makes up 100%."]}, "run_times": {"this_property": ["r²SCAN+SOC single point with band energies (8 atoms, 60 k-points, with a search for the band edges over many further k-points): 90 s on 16 vCPUs (AMD EPYC)."]}}